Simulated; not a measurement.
{"conductor": "Ir (fcc)", "boundary": "Σ9 (221)[1-10] symmetric tilt boundary", "disorientation_deg": 38.9, "guest": "F", "series": ["The resistance that guests add to the Σ9 (221)[1-10] symmetric tilt boundary of Ir (fcc)", "The resistance that F adds to conductors' grain boundaries"], "method": "Landauer transmission at zero bias between two semi-infinite perfect crystals, from plane-wave PAW DFT in our DFT code, in r²SCAN, PBEsol, LAK (the meta-GGA of Lebeda, Aschebrock and Kümmel) and PBEsol+SOC (with spin–orbit coupling), all on one structure. The junction's potential comes from a slab of 76 atoms, with about 15 Å or more of each crystal, k-points that span 38 Å or more, a Gaussian smearing of 0.1 eV and no search for lower electronic states. Each crystal's potential comes from a bulk run of its own. The plane waves fade out smoothly around 570 eV in r²SCAN, 510 eV in PBEsol, 570 eV in LAK and 510 eV in PBEsol+SOC. The conductance per area, G, is averaged over the electrons' energies at 300 K, with the atoms at rest, and is summed over 906 inequivalent k-points in r²SCAN, which the program refined. With G₁ and G₂ the perfect crystals' ballistic conductances, the specific resistance is 1/G − (1/G₁ + 1/G₂)/2, a formula that takes the arriving electrons' directions to be randomised. 1 fΩ m² is 10⁻¹⁵ Ω m². Those sizes and methods are of the cell with 4.51 guests per nm². The clean boundary has the same cutoffs, in its own repeat.", "structure_found_by": "The clean boundary is flat, ordered and at 0 K. 1,811 trials on interatomic potentials, ranked by the learned potential PET-MAD, proposed its forms. r²SCAN relaxed the best in a periodic bicrystal, whose boundaries are about 12 Å apart, and this is the lowest that ended soundly, or the simplest that ties with it. It was then set between two perfect crystals at r²SCAN's lattice, which were held at the offset of that bicrystal's grains, and r²SCAN relaxed the 20 Å between them again, in a slab with about 7 Å or more of each. At 1.13 guests per nm², a learned potential proposed the guest's sites, r²SCAN relaxed 7 of them, and the lowest sound one was taken. Each denser cell starts from that site in a smaller repeat, with no new search, so it needn't be the lowest form at its coverage, and whether it would form wasn't calculated. Every cell was relaxed as a bicrystal with guests at one of its two boundaries, whose grains could part and slide, and then between perfect crystals as the clean one was. The guests are an ordered array, and not a random one. The dilute guest had no moment over 0.1 μB, so no cell has spin.", "tests": "On 15 ordered grain boundaries in 11 conductors, 25 Å of each crystal in the slab changed the resistance by at most 0.5%. Relaxing a region about 10 Å thicker around each of those boundaries changed its resistance by at most 2%. As a second code, SIESTA with TBtrans repeated 200 of our smaller ordered boundaries in PBEsol, on the same structures and by the same formula. Of those, 95 had a guest, and 183 were drawn at random. It gave no result on 2 more. Our DFT code's whole resistance differed from SIESTA's by a median 1.3%, and by at most 20%. In seven null tests, in which the guest was the host's own atom in a shaken supercell, the resistance came within 1.5% of the clean boundary's, and our margin for a real change is twice that. Without the refined run, what the guests add in the main method moved by a median 0.2% of the clean boundary's resistance, and by at most 3%, in 51 cells of 19 cases. A null test at copper's coherent twin was then 3.6% off, so without that run the margin is 7% at a boundary that reflects under a tenth.", "lab_check": "We found no usable measurement of what a known amount of an impurity adds to a boundary's resistance. On elemental metals' clean boundaries this method missed its lab check, as in earlier studies, since real polycrystals resisted up to several times as much.", "the_dilute_site": {"about": "In r²SCAN, PBEsol and RPBE, on r²SCAN's structures, scaled to each method's lattice, at a fixed length and at 0 K. A negative energy favours the boundary over the guest's lowest site in the bulk. In 20 tests, twice the area moved such an energy by about 0.04 eV on average (3 to 6% of the mean size), and by 0.2 eV at most. The lab check above isn't of these energies.", "sort": "in place of Ir", "distance_from_the_boundary's_plane_A": 0.43, "segregation_energy_eV": {"r²SCAN": -1.78, "PBEsol": -1.73, "RPBE": -1.66}}, "by_coverage": [{"guests_per_nm2": 1.13, "guests'_spacing_along_their_rows_and_between_those_A": [9.8, 9.0], "doubts": ["Some of these results are doubtful; see the notes after them."], "results": {"r²SCAN": {"specific_resistance_fOhm_m2": 0.654, "conductance_per_fOhm_m2": 0.8582, "perfect_crystal's_ballistic_conductance_per_fOhm_m2": 1.96, "percent_of_channels_reflected": 56.2, "program's_estimate_of_the_k_sum's_error_in_the_conductance_percent": 0.9}, "PBEsol": {"specific_resistance_fOhm_m2": 0.633, "conductance_per_fOhm_m2": 0.8776, "perfect_crystal's_ballistic_conductance_per_fOhm_m2": 1.98, "percent_of_channels_reflected": 55.6, "program's_estimate_of_the_k_sum's_error_in_the_conductance_percent": 0.9}, "LAK": {"specific_resistance_fOhm_m2": 0.693, "conductance_per_fOhm_m2": 0.8251, "perfect_crystal's_ballistic_conductance_per_fOhm_m2": 1.93, "percent_of_channels_reflected": 57.2, "program's_estimate_of_the_k_sum's_error_in_the_conductance_percent": 0.9}, "PBEsol+SOC": {"specific_resistance_fOhm_m2": 0.684, "conductance_per_fOhm_m2": 0.8212, "perfect_crystal's_ballistic_conductance_per_fOhm_m2": 1.87, "percent_of_channels_reflected": 56.1, "program's_estimate_of_the_k_sum's_error_in_the_conductance_percent": 0.9}}, "clean_boundary's_specific_resistance_fOhm_m2": {"r²SCAN": 0.634, "PBEsol": 0.61, "LAK": 0.674, "PBEsol+SOC": 0.672}, "added_resistance_fOhm_m2": {"r²SCAN": 0.02, "PBEsol": 0.023, "LAK": 0.018, "PBEsol+SOC": 0.012}, "added_as_percent_of_the_clean": {"r²SCAN": 3, "PBEsol": 4, "LAK": 3, "PBEsol+SOC": 2}, "agreement": "The change is within our margin of 3% in some of the methods.", "in_r²SCAN": {"guest's_neighbours_within_1.25_times_its_shortest_bonds_A": {"Ir": [2.01, 2.61, 2.61, 2.85, 2.85]}, "widening_over_the_clean_boundary_A": -0.03, "grains'_slide_from_the_start_A": 0.03, "largest_change_in_a_distance_under_3.5_A_from_the_start_A": 0.02, "guest's_Bader_charge_e": -0.66}, "notes_on_the_results": {"doubts": ["In r²SCAN and PBEsol and LAK and PBEsol+SOC this cell or the clean one lacks the second, refined self-consistent run, so their difference is less sure."]}}, {"guests_per_nm2": 2.25, "guests'_spacing_along_their_rows_and_between_those_A": [5.4, 8.2], "doubts": ["Some of these results are doubtful; see the notes after them."], "results": {"r²SCAN": {"specific_resistance_fOhm_m2": 0.665, "conductance_per_fOhm_m2": 0.8509, "perfect_crystal's_ballistic_conductance_per_fOhm_m2": 1.96, "percent_of_channels_reflected": 56.6, "program's_estimate_of_the_k_sum's_error_in_the_conductance_percent": 0.8}, "PBEsol": {"specific_resistance_fOhm_m2": 0.648, "conductance_per_fOhm_m2": 0.867, "perfect_crystal's_ballistic_conductance_per_fOhm_m2": 1.98, "percent_of_channels_reflected": 56.2, "program's_estimate_of_the_k_sum's_error_in_the_conductance_percent": 0.8}, "LAK": {"specific_resistance_fOhm_m2": 0.701, "conductance_per_fOhm_m2": 0.8199, "perfect_crystal's_ballistic_conductance_per_fOhm_m2": 1.93, "percent_of_channels_reflected": 57.5, "program's_estimate_of_the_k_sum's_error_in_the_conductance_percent": 0.8}, "PBEsol+SOC": {"specific_resistance_fOhm_m2": 0.695, "conductance_per_fOhm_m2": 0.8133, "perfect_crystal's_ballistic_conductance_per_fOhm_m2": 1.87, "percent_of_channels_reflected": 56.6, "program's_estimate_of_the_k_sum's_error_in_the_conductance_percent": 0.9}}, "clean_boundary's_specific_resistance_fOhm_m2": {"r²SCAN": 0.634, "PBEsol": 0.61, "LAK": 0.674, "PBEsol+SOC": 0.672}, "added_resistance_fOhm_m2": {"r²SCAN": 0.031, "PBEsol": 0.038, "LAK": 0.026, "PBEsol+SOC": 0.024}, "added_as_percent_of_the_clean": {"r²SCAN": 5, "PBEsol": 6, "LAK": 4, "PBEsol+SOC": 4}, "agreement": "All 4 methods with a value have it raise the resistance, by 4% to 6%.", "in_r²SCAN": {"guest's_neighbours_within_1.25_times_its_shortest_bonds_A": {"Ir": [2.0, 2.57, 2.57, 2.82, 2.82]}, "widening_over_the_clean_boundary_A": -0.08, "grains'_slide_from_the_start_A": 0.15, "largest_change_in_a_distance_under_3.5_A_from_the_start_A": 0.19, "guest's_Bader_charge_e": -0.66}, "notes_on_the_results": {"doubts": ["In r²SCAN and PBEsol and LAK and PBEsol+SOC this cell or the clean one lacks the second, refined self-consistent run, so their difference is less sure."]}}, {"guests_per_nm2": 4.51, "guests'_spacing_along_their_rows_and_between_those_A": [2.7, 8.2], "doubts": ["Some of these results are doubtful; see the notes after them."], "results": {"r²SCAN": {"specific_resistance_fOhm_m2": 0.83, "conductance_per_fOhm_m2": 0.7452, "perfect_crystal's_ballistic_conductance_per_fOhm_m2": 1.95, "percent_of_channels_reflected": 61.9, "program's_estimate_of_the_k_sum's_error_in_the_conductance_percent": 0.8}, "PBEsol": {"specific_resistance_fOhm_m2": 0.8, "conductance_per_fOhm_m2": 0.7659, "perfect_crystal's_ballistic_conductance_per_fOhm_m2": 1.98, "percent_of_channels_reflected": 61.2, "program's_estimate_of_the_k_sum's_error_in_the_conductance_percent": 0.8}, "LAK": {"specific_resistance_fOhm_m2": 0.874, "conductance_per_fOhm_m2": 0.7178, "perfect_crystal's_ballistic_conductance_per_fOhm_m2": 1.92, "percent_of_channels_reflected": 62.7, "program's_estimate_of_the_k_sum's_error_in_the_conductance_percent": 0.8}, "PBEsol+SOC": {"specific_resistance_fOhm_m2": 0.846, "conductance_per_fOhm_m2": 0.7247, "perfect_crystal's_ballistic_conductance_per_fOhm_m2": 1.87, "percent_of_channels_reflected": 61.3, "program's_estimate_of_the_k_sum's_error_in_the_conductance_percent": 0.9}}, "clean_boundary's_specific_resistance_fOhm_m2": {"r²SCAN": 0.634, "PBEsol": 0.61, "LAK": 0.674, "PBEsol+SOC": 0.672}, "added_resistance_fOhm_m2": {"r²SCAN": 0.196, "PBEsol": 0.189, "LAK": 0.199, "PBEsol+SOC": 0.174}, "added_as_percent_of_the_clean": {"r²SCAN": 31, "PBEsol": 31, "LAK": 30, "PBEsol+SOC": 26}, "agreement": "All 4 methods with a value have it raise the resistance, by 26% to 31%.", "in_r²SCAN": {"guest's_neighbours_within_1.25_times_its_shortest_bonds_A": {"Ir": [2.06, 2.22]}, "widening_over_the_clean_boundary_A": -0.19, "grains'_slide_from_the_start_A": 0.51, "largest_change_in_a_distance_under_3.5_A_from_the_start_A": 0.55, "guest's_Bader_charge_e": -0.66}, "notes_on_the_results": {"doubts": ["From its start at the searched site the grains slid by 0.5 Å, and neighbours' distances changed by up to 0.6 Å. So the boundary has changed its form, and the added resistance includes that.", "In r²SCAN and PBEsol and LAK and PBEsol+SOC this cell or the clean one lacks the second, refined self-consistent run, so their difference is less sure."]}}], "the_boundary": {"about": "In r²SCAN, for the clean boundary in the periodic bicrystal. A bond joins atoms within 3.28 Å. An atom is disturbed if its neighbours lie, as a root mean square, over a tenth of the shortest bond from their places in either grain.", "lattice_constants_A": [3.845, 3.845, 3.845], "energy_J_m2": 1.286, "excess_volume_A3_per_A2": 0.3, "repeat's_area_A2": 22.2, "the_boundary's_plane_is": "a glide plane", "disturbed_atoms_per_nm2": 36.1, "net_bonds_missing_per_nm2": 27.1, "shortest_distances_A": {"bicrystal": {"Ir–Ir": 2.56}, "bulk": {"Ir–Ir": 2.72}}}, "structure_at_4.51_guests_per_nm2": {"guest's_place_among_the_atoms_between_counted_from_0": 13, "repeat_in_the_plane_A": [[2.7188, 0.0, 0.0], [0.0, 8.1564, 0.0]], "lower_crystal": {"fills_the_heights_below_A": 2.729, "vectors_A": [[-2.7188, 0.0, 0.0], [0.0, -8.1564, 0.0], [1.3594, 2.2657, 0.6408]], "atoms_A": [["Ir", 0.694, 2.025, 6.254]]}, "atoms_between_A": [["Ir", 2.054, 7.006, 3.05], ["Ir", 0.693, 1.129, 3.702], ["Ir", 2.053, 3.392, 4.323], ["Ir", 0.692, 5.646, 4.982], ["Ir", 2.054, 7.908, 5.61], ["Ir", 0.695, 2.037, 6.25], ["Ir", 2.05, 4.27, 6.916], ["Ir", 0.699, 6.57, 7.515], ["Ir", 2.055, 0.705, 8.172], ["Ir", 0.687, 2.938, 8.879], ["Ir", 2.044, 5.233, 9.395], ["Ir", 0.703, 7.449, 10.03], ["Ir", 2.003, 1.472, 10.766], ["F", 0.177, 4.162, 11.704], ["Ir", 2.107, 6.225, 11.921], ["Ir", 0.598, 2.476, 12.812], ["Ir", 1.975, 0.285, 13.313], ["Ir", 0.685, 6.168, 14.134], ["Ir", 1.991, 3.901, 14.707], ["Ir", 0.639, 1.624, 15.316], ["Ir", 2.008, 7.543, 16.014], ["Ir", 0.64, 5.261, 16.625], ["Ir", 2.002, 2.989, 17.258], ["Ir", 0.647, 0.733, 17.906], ["Ir", 2.002, 6.625, 18.55], ["Ir", 0.643, 4.354, 19.195], ["Ir", 2.004, 2.096, 19.816], ["Ir", 0.643, 7.983, 20.478], ["Ir", 2.003, 5.716, 21.106], ["Ir", 0.644, 3.443, 21.758]], "upper_crystal": {"fills_the_heights_above_A": 22.072, "vectors_A": [[2.7188, 0.0, 0.0], [0.0, 8.1564, 0.0], [-1.3594, -2.2657, 0.6408]], "atoms_A": [["Ir", 2.003, 6.621, 18.547]]}}, "run_times": ["r²SCAN relaxation between two leads, in our DFT code (52 atoms): 10 s on one H200.", "r²SCAN relaxation of a bicrystal and its third vector, in our DFT code, 4 runs (76 to 152 atoms): 44 to 786 s each on 32 vCPUs (AMD EPYC, AMD EPYC 9755, Intel Xeon).", "r²SCAN relaxation between two leads, in our DFT code, 3 runs (52 to 208 atoms): 157 to 2,609 s each on 32 vCPUs (AMD EPYC 9755, Intel Xeon).", "r²SCAN transmission in our DFT code, 3 runs (76 to 304 atoms): 50 to 551 s each on one H100.", "PBEsol transmission in our DFT code, 2 runs (76 to 304 atoms): 85 to 527 s each on one H100.", "LAK transmission in our DFT code, 3 runs (76 to 304 atoms): 53 to 458 s each on one H100.", "transmission in our DFT code, with no result as it ran out of memory: 228 s on one H100.", "PBEsol+SOC transmission in our DFT code, in which at least one calculation stopped for want of memory: 5 s on 32 vCPUs (AMD EPYC).", "PBEsol+SOC transmission in our DFT code, 4 runs (76 to 304 atoms): 127 to 5,294 s each on one H100.", "PBEsol transmission in our DFT code, 2 runs (76 to 152 atoms): 1,143 to 3,045 s each on 32 vCPUs (AMD EPYC 9755, Intel Xeon).", "r²SCAN transmission in our DFT code (152 atoms): 4,538 s on 32 vCPUs (AMD EPYC).", "LAK transmission in our DFT code (152 atoms): 4,802 s on 32 vCPUs (AMD EPYC 9755).", "r²SCAN relaxation of a bicrystal and its third vector, in our DFT code, 2 runs (38 atoms): 33 to 282 s each on 16 vCPUs (Intel Xeon, Intel Xeon 6975P-C)."]}